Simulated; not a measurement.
{"formula": "Ni3VS4", "space_group": "P-43m", "property": "electric field gradients and quadrupole couplings", "method": {"name": "r²SCAN", "program": "our DFT code", "known_error": "In our tests on 74 crystals, none a known magnet or with a U, 83 quadrupole couplings lay typically 10% from the measured ones, but small ones can be far off, and in four salts with nearly degenerate d orbitals Fe's Mössbauer splittings were mostly 1.6 to 3 times too large."}, "notes": ["The gradients are for atoms at rest. Vzz is the tensor's principal value of largest size. A coupling is the size of eQVzz/h, for the isotope's tabulated quadrupole moment Q (Stone, IAEA, INDC(NDS)-0833, 2021).", "The gradient at Ni is less sure than the known error says. In our repeats of gradients over 0.3 × 10²¹ V/m² that passed our other checks, our DFT code's and VASP's sizes differed by over a quarter at 17 of 48 sites of Ni and 12 of 44 of Ir, against 4% of all others.", "The gradients are those of the magnetic state, whose order, uneven filling of the orbitals or slight distortion can give a site a gradient or an asymmetry that the structure's symmetry forbids. Where it makes a site's atoms differ, the largest is given. An NQR line leaves out the hyperfine field of that order, which would split it.", "The remaining notes are on the crystal's structure and ground state.", "Without a U, r²SCAN can turn an insulating sulfide or selenide with moments into a metal, as r²SCAN did GaV₄S₈ in our tests, though most such metals had no gap in HSE06 either.", "r²SCAN can give a metal moments that are too large, or that the real one lacks, and can choose the wrong order."], "caution": "Some of these results are doubtful; see the notes after them.", "structure": {"cell": {"a": 5.24}, "sites": [["Ni", "3c", 0, 0.5, 0.5], ["V", "1b", 0.5, 0.5, 0.5], ["S", "4e", 0.2582, 0.2582, 0.2582]], "relaxed_in": "r²SCAN", "starting_structure": "a calculated one from the Open Quantum Materials Database"}, "values": {"sites": {"Ni": {"Vzz_1e21_V_per_m2": 1.95, "asymmetry": 0.0, "isotope": "61Ni", "quadrupole_coupling_size_MHz": 7.63, "highest_NQR_line_MHz": 3.82}, "V": {"Vzz_1e21_V_per_m2": 0.0}, "S": {"Vzz_1e21_V_per_m2": -5.52, "asymmetry": 0.0, "Vzz_axis": "along ⟨111⟩ (towards a neighbouring V)", "isotope": "33S", "quadrupole_coupling_size_MHz": 9.27, "highest_NQR_line_MHz": 4.63}}}, "ground_state": {"method": "r²SCAN", "program": "our DFT code", "energy_above_hull_meV_per_atom": 5, "magnetic_order": "ferromagnetic"}, "notes_on_the_results": {"notes": ["Among the atoms of S, Vzz lies along 4 different directions.", "By Löwdin's projections, S's p orbital along the axis of Vzz holds 1.56 electrons, and the two across it 1.52 each on average. These counts move charge from anions to cations, so they compare only between sites with like neighbours, and to about 0.03 electron. In our tests an imbalance of under 0.2 electron followed the gradient poorly.", "At Ni, a coarser mesh of k-points may change the gradient by up to a quarter, or by 0.04 × 10²¹ V/m² where it is small."]}, "run_times": {"this_property": ["Our DFT code, r²SCAN single point with electric field gradients (8 atoms, 2,916 k-points, spin-polarised): 46 s on 16 vCPUs (AMD EPYC).", "Our DFT code, r²SCAN single point with electric field gradients (8 atoms, 1,372 k-points, spin-polarised): 93 s on 4 vCPUs (AMD EPYC).", "Our DFT code, r²SCAN single point (8 atoms, 864 k-points, spin-polarised): 81 s on 4 vCPUs (AMD EPYC).", "Together these used 24 vCPU-minutes."]}}